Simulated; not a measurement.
{"formula": "Dy", "space_group": "P6_3/mmc", "property": "surface energy and work function", "of": {"face": "(1 0 -1 1)", "termination": "Dy, with Dy at 0.46 Å beneath it as cut"}, "method": {"name": "r²SCAN on a slab", "program": "our DFT code", "known_error": "In our r²SCAN tests on four faces of Fe and Ni, work functions were 0.25 to 1.0 eV too low, and Fe's mean surface energy matched measurement; other magnets' are untested."}, "notes": ["The slab was started in the crystal's magnetic order, and no other was tried at the face.", "The surface stress is rough: in our test on one face of a metal, it went from 0.8 to 1.9 N/m with the mesh and the thickness.", "The moments are sizes, for each element's outermost atoms, however deep those lie. Each is within a sphere whose radius is about 0.4 of its atom's shortest bond, so a change in that bond at the face changes the value by that alone.", "The cut breaks 29.7 Dy–Dy (3.55 to 3.60 Å) bonds per nm², for the two new faces together.", "The slab is bare and stoichiometric. A learned potential (PET-OMat) chose its cut and starting positions, from which r²SCAN relaxed it. A reconstruction may have been missed, and no other thickness was tried.", "The remaining notes are on the crystal's structure and ground state.", "Dy is calculated as trivalent, with its 4f electrons held in the core, so their moment and levels are left out. Its PAW file is pslibrary's, regenerated with an added f projector that was set by agreement with VASP."], "caution": "Some of these results are doubtful; see the notes after them.", "values": {"surface_energy_J_per_m2": 1.04, "work_function_eV": 3.14, "tensile_surface_stress_averaged_over_directions_N_per_m": 0.5, "outer_atoms_move_out_from_slab_middle_A": {"Dy": -0.11}, "moment_within_spheres_of_topmost_atoms_μB": {"Dy": 0.29}, "their_moment_within_spheres_in_the_crystal_μB": {"Dy": 0.35}}, "measured": ["Measured on Dy (A3 (hcp), P63/mmc): work function 3.09 eV (thermionic)."], "structure": {"cell": {"a": 3.601, "c": 5.751}, "sites": [["Dy", "2c", "1/3", "2/3", 0.25]], "relaxed_in": "r²SCAN", "starting_structure": "a measured one from the Crystallography Open Database", "slab": {"atoms": 12, "thickness_A": 16.4, "surface_cell": {"a": 3.6, "b": 6.79, "gamma": 74.6}}}, "ground_state": {"method": "r²SCAN", "program": "our DFT code", "energy_above_hull_meV_per_atom": 0, "magnetic_order_without_4f_moments": "ferromagnetic", "kind_of_order_is_decided_in_this_method": false}, "notes_on_the_results": {"notes": ["Those differ slightly, which adds to the error of any difference between the runs, and can by itself fail a check.", "The remaining notes are on the crystal's structure and ground state.", "The magnetic order is undecided, since the lowest states are too close to rank with confidence. DFT often gives a metal weak moments, outside its 4f shells, that the real one lacks, so this one's may not be real. In the real crystal, ordered 4f spins can induce such weak moments, and set their order."]}, "run_times": {"this_property": ["The learned potential PET-OMat, first guess at the structure, which DFT may not use (2 atoms): 12 s on 4 vCPUs (AMD EPYC).", "The learned potential PET-OMat, screening and relaxations of candidate slabs, 3 runs (at most 96 atoms): from 15 s (1 face) to 48 s (12 faces) on 16 vCPUs, summing to 80 s.", "Our DFT code, r²SCAN relaxation in a fixed cell, 4 runs (spin-polarised, cell with vacuum): from 15 s (6 atoms, 100 k-points, 3 steps) to 1.7 min (12 atoms, 60 k-points, 4 steps) on 16 vCPUs, summing to 3.0 min.", "Our DFT code, r²SCAN single point (6 atoms, 225 k-points, spin-polarised, cell with vacuum): 70 s on 4 vCPUs (Intel Xeon).", "Our DFT code, r²SCAN single point (12 atoms, 120 k-points, spin-polarised, cell with vacuum): 3.7 min on 16 vCPUs (AMD EPYC).", "Our DFT code, r²SCAN single point, 3 runs (2 atoms, spin-polarised): from 29 s (2,700 k-points) to 3.3 min (2,880 k-points) on 4 vCPUs (Intel Xeon), summing to 6.0 min.", "Our DFT code, r²SCAN single point (10 atoms, 150 k-points, spin-polarised, cell with vacuum): 83 s on 16 vCPUs (AMD EPYC).", "Together these used 3.0 vCPU-hours.", "These runs were for 3 cuts of its faces together."]}}